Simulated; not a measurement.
{"formula": "Bi6TeO12", "space_group": "R-3", "property": "point defect", "of": {"defect": "Bi vacancy"}, "method": {"name": "HSE06 supercell at one k-point, with the atoms held where r²SCAN+rVV10 left them after a search in PBEsol, and corrected for its size", "program": "VASP 6.6.1, with our DFT code for the band gap and the permittivities, and pydefect 0.10.1 for the correction", "known_error": "This sort of defect wasn't checked systematically, but donors' levels deeper than 0.1 eV were 0.3 eV from measured ones on average, and anion vacancies' 0.5 eV."}, "notes": ["Charges from +3 to −3 were calculated, in a supercell of 76 atoms whose images lie 10.4 Å apart. There, at one mean-value k-point, away from Γ, VASP relaxed 57 defect structures with PBEsol, and then, with r²SCAN+rVV10, the best at each charge that the defect held. A relaxation stops, often at its first step in the second functional, once it is predicted to gain under 4 meV more in the first or 8 meV in the second, and that gain is counted. One that runs out of steps may have up to 50 meV left. The size correction (after Kumagai and Oba) uses a static permittivity of 21 to 40 by axis.", "Only the nearest neighbours are listed, so longer bonds may be left out.", "In such a compound of Bi, HSE06's gap may be too wide as well as too narrow, and the levels' depths err with it.", "The remaining notes are on the crystal's structure and ground state.", "Without spin–orbit coupling, a wide gap in r²SCAN+rVV10 of an oxide of Bi is typically within about 10% of the measured edge of absorption.", "With spin–orbit coupling a gap in r²SCAN+rVV10 is usually too narrow, so it needn't be nearer the real one than the gap without."], "caution": "Some of these results are doubtful; see the notes after them.", "values": {"host_band_gap_eV": 3.52, "stable_charges": null, "transition_levels": [{"charges": "+3/+1", "above_valence_band_eV": null, "below_conduction_band_eV": null}, {"charges": "+1/-3", "above_valence_band_eV": null, "below_conduction_band_eV": null}]}, "structure": {"cell": {"a": 10.41, "c": 9.317}, "sites": [["Bi", "18f", 0.0465, 0.2393, 0.6558], ["Te", "3a", 0, 0, 0], ["O", "18f", 0.0428, 0.172, 0.8845], ["O", "18f", 0.039, 0.2019, 0.3902]], "relaxed_in": "r²SCAN+rVV10", "starting_structure": "a calculated one from the Open Quantum Materials Database"}, "ground_state": {"method": "r²SCAN+rVV10", "program": "our DFT code", "energy_above_hull_meV_per_atom": 17, "magnetic_order": "none"}, "notes_on_the_results": {"notes": ["VASP then ran HSE06 on six of the defect's structures and on the perfect cell, with the atoms held. Those are the states that were stable in r²SCAN or might become so, and the hybrid hasn't tested any other charge. The valence-band top is the perfect cell's highest level, moved by r²SCAN's step from its k-point to the true top, and the gap of 3.5 eV is HSE06's by our DFT code. These values leave out spin–orbit coupling, which narrows the ground state's gap by 0.23 eV.", "As the Fermi level rises through the gap, the defect's charge seems to go from +3 to +1, then −3. (+3/+1) isn't settled, and came out 0.37 eV above the valence-band top and 3.16 eV below the conduction-band bottom. It takes more than one electron at once, but there the charge +2 lies 0.04 eV higher, so near that a negative U isn't shown. (+1/−3) isn't settled: at a charge of −2, the search for a trapped hole found only one that has at most a quarter of its orbital on any one atom, and whose depth this method can't give. Such a carrier can still be a small polaron that one atom shares with its neighbours. By r²SCAN or r²SCAN+rVV10, with the self-interaction taken out, most that we examined had over two thirds of their orbital on seven atoms. Whatever that state's energy, the charges −1 and −3 cross 1.07 eV above the valence-band top and 2.46 eV below the conduction-band bottom. The charge of +1 may not be stable at all, since the state at a charge of −2 may lie lower.", "Counting from the valence-band top, the study from r²SCAN+rVV10's energies, in the same gap, has (+3/+2) at 0.08 eV; (+2/+1) at 0.54 eV; (+1/−3) unsettled at 1.04 eV. Not all of that study's levels are settled.", "At a charge of −3, its 4 nearest O (at first 2.17 to 2.50 Å away) move about 0.25 Å outwards. At a charge of +1, one O atom nearby moves 2.0 Å, and then has 2 O at 1.40 to 1.45 Å. At a charge of +3, one O atom nearby moves 2.2 Å, into the empty site, and then has 2 O at 1.40 to 1.47 Å, while 2 other O atoms move 1.5 to 2.0 Å, and 4 atoms have between them formed 3 O–O bonds of 1.40 to 1.48 Å.", "At a charge of +2, HSE06 leaves a force of 1.3 eV/Å, net of any in the perfect cell, on an atom of a localised state that misses being stable by 0.04 eV, so that state might gain up to some tenths of an eV by relaxing.", "At a charge of +3 at least one starting structure didn't settle, or rearranged the whole cell, and is left out. At a charge of −1 or above, the vacancy's holes can bond the anions around it in many ways. So further starting structures brought those anions together, or moved one towards the empty site. The most promising new structures, if any, were also relaxed in r²SCAN+rVV10, and count where it finds them clearly lower. A still lower one isn't ruled out.", "These further numbers aren't settled. By HSE06's own states, at +3, +2, +1, 0, −1 and −3, (+1/−3) lies 1.15 eV above the valence-band top.", "The study in r²SCAN has these doubts, which the hybrid hasn't tested. With the Fermi level at the conduction-band bottom, Te on Bi's site and a distant vacancy of Te together cost 2.2 eV less, so there this vacancy may turn into such a pair."]}, "run_times": {"this_property": ["Our DFT code, r²SCAN single point (19 atoms, 54 k-points): 9 s on 4 vCPUs (AMD EPYC).", "Our DFT code, r²SCAN single point (19 atoms, 144 k-points): 9 s on 16 vCPUs (AMD EPYC).", "Our DFT code, r²SCAN single point with band energies, 3 runs (19 atoms, 54 k-points): from 9 s (bands at 48 k-points) to 12 s (bands at 68 k-points) on 16 vCPUs (AMD EPYC), summing to 30 s.", "Our DFT code, r²SCAN single point with band energies (19 atoms, 80 k-points, bands at 4 k-points): 12 s on 4 vCPUs (AMD EPYC).", "Our DFT code, HSE06 single point with band energies (19 atoms, 54 k-points, bands at 3 k-points): 1.8 min on 16 vCPUs (AMD EPYC).", "Our DFT code, r²SCAN DFPT Γ-point phonons, permittivity and Born charges with their ground state (19 atoms, 54 k-points, further k-points of its own for the field's response): 49 s on 16 vCPUs (AMD EPYC).", "pydefect, finite-size charge corrections, 79 runs: 2 to 6 s each on 4 vCPUs, summing to 3.7 min.", "Its runs, timed or not, include those on the perfect crystal, and the semilocal search for the defect's structures."]}}